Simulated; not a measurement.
{"formula": "Sr4HgI8", "space_group": "Cm", "property": "relaxed structure and formation energy", "method": {"name": "r²SCAN+rVV10", "program": "our DFT code"}, "notes": ["The values with spin–orbit coupling rest on a further run, with no atom moved. All the others leave it out. In our tests on six compounds, our DFT code and VASP differed by 0.01 eV per atom on average in the coupling's effect on the formation energy.", "The hull is built from a list of measured and predicted phases of these elements, in the same method. Most of those were relaxed by a learned potential and then loosely by DFT, which in a few left the potential's cell as it was.", "A label such as Sr1 counts that element's sites, in the structure's order.", "Our list of phases has no other structure of this formula, so none was compared.", "The gap of a halide in r²SCAN+rVV10 is typically 25 to 35% too narrow, by our tests."], "values": {"formation_energy_eV_per_atom": -1.732, "energy_above_hull_meV_per_atom": 63, "cohesive_energy_eV_per_atom": 3.28, "band_gap_eV": 3.88, "gap_is_direct": false, "least_direct_gap_eV": 4.01, "density_g_per_cm3": 4.23, "volume_Å3_per_atom": 47.28, "magnetic_order": "none", "formation_energy_with_spin_orbit_eV_per_atom": -1.707, "band_gap_with_spin_orbit_eV": 3.87, "least_direct_gap_with_spin_orbit_eV": 3.96, "dimensions_of_bonding": 3, "is_polar": true, "nearest_neighbours_Å": {"Sr–I": 3.25, "Hg–I": 4.05}, "neighbours": {"Sr1, Sr2, Sr3 and Sr4": "6 I at 3.25 to 3.29 Å [SrI₆ octahedron, angles 86 to 95°]", "Hg": "6 I at 4.05 to 4.34 Å [4 more I at 4.93 to 5.05 Å]", "I1, I2 and I7": "3 Sr at 3.25 to 3.29 Å", "I3 and I4": "3 Sr at 3.26 to 3.27 Å and 1 Hg at 4.05 to 4.11 Å", "I5 and I6": "3 Sr at 3.28 to 3.29 Å and 2 Hg at 4.27 to 4.34 Å", "I8": "3 Sr at 3.25 Å"}, "lowest_mixture_of_other_formulas": [{"formula": "SrI2", "space_group": "Pnma", "share_of_atoms": 0.923, "formation_energy_eV_per_atom": -1.944, "structure_is_from": "the Materials Project"}, {"formula": "Hg", "share_of_atoms": 0.077}], "energy_above_that_mixture_meV_per_atom": 63}, "structure": {"cell": {"a": 22.19, "b": 4.765, "c": 14.889, "beta": 128.66}, "sites": [["Sr", "2a", 0, 0, 0], ["Sr", "2a", 0.1965, 0, 0.7173], ["Sr", "2a", 0.4825, 0, 0.6257], ["Sr", "2a", 0.6791, 0, 0.343], ["Hg", "2a", 0.3123, 0, 0.1429], ["I", "2a", 0.0099, 0, 0.5037], ["I", "2a", 0.0527, 0, 0.2606], ["I", "2a", 0.2999, 0, 0.4029], ["I", "2a", 0.3792, 0, 0.9405], ["I", "2a", 0.6267, 0, 0.0824], ["I", "2a", 0.669, 0, 0.8392], ["I", "2a", 0.7233, 0, 0.5966], ["I", "2a", 0.9562, 0, 0.7468]], "relaxed_in": "r²SCAN+rVV10", "before_relaxation": {"source": "a calculated one from the Alexandria database", "space_group": "Cm", "cell": {"a": 23.019, "b": 4.875, "c": 15.563, "beta": 129.72}, "sites": [["Sr", "2a", 0, 0, 0], ["Sr", "2a", 0.1953, 0, 0.7101], ["Sr", "2a", 0.4856, 0, 0.6359], ["Sr", "2a", 0.6809, 0, 0.3461], ["Hg", "2a", 0.3329, 0, 0.1651], ["I", "2a", 0.0087, 0, 0.516], ["I", "2a", 0.0566, 0, 0.2567], ["I", "2a", 0.3017, 0, 0.418], ["I", "2a", 0.3792, 0, 0.9282], ["I", "2a", 0.6243, 0, 0.0895], ["I", "2a", 0.6721, 0, 0.8299], ["I", "2a", 0.7168, 0, 0.5894], ["I", "2a", 0.9644, 0, 0.757]]}}, "notes_on_the_results": {"notes": ["DFT reaches this structure both by itself and after a learned potential has taken the relaxation's first steps. No distortion of lower symmetry was looked for, except any that an order of spins or orbitals brings, so the crystal may be unstable against one.", "Through its 6 I, each Sr shares a face with 0 to 1 Hg, edges with 4 Sr and 0 to 2 Hg, and corners with 4 Sr (Sr–I–Sr 124 to 128°) and 0 to 4 Hg. Through its 6 I, Hg shares a face with 1 Sr, edges with 3 Sr and 2 Hg, and corners with 9 Sr.", "The formation energy is relative to fcc Sr (ferromagnetic in r²SCAN+rVV10, unlike the real metal; the moments lower that metal by about 8 meV per Sr atom), solid Hg and solid I₂.", "No moments survive from a start with parallel spins.", "The band gap is indirect, from the zone-boundary point k = (0.5, 0.5, 0) to the zone-boundary point k = (1, 0, 0). The least direct gap lies at the zone-boundary point k = (1, 0, 0). Here k is in the reciprocal axes of the conventional cell."], "on_the_method": {"known_error": "On compounds with a large volume per atom in our tests, it missed measured formation enthalpies by 0.06 eV per atom and volumes by 1.7% on average. Its competing phases and elements may have used any of our builds. Put on one zero, their energies agreed within 0.13 meV per atom in nine of ten, but about one magnetic run in fifty ended in another state."}}, "run_times": {"relaxation_and_ground_state": ["The learned potential PET-MAD, first guess at the structure, which DFT may not use (13 atoms): 14 s on 4 vCPUs (AMD EPYC).", "Our DFT code, r²SCAN+rVV10 single point, 2 runs (13 atoms, 24 k-points, spin-polarised): 16 to 18 s each on 16 vCPUs (Intel Xeon).", "Our DFT code, r²SCAN+rVV10 single point (13 atoms, 16 k-points): 25 s on 4 vCPUs (Intel Xeon).", "Our DFT code, r²SCAN+rVV10 relaxation, 3 runs (13 atoms): from 18 s (16 k-points, 6 steps) to 22 s (81 k-points, 2 steps) on 16 vCPUs (Intel Xeon), summing to 60 s.", "Our DFT code, r²SCAN+rVV10 single point with band energies, 2 runs (13 atoms, 24 k-points): 22 s (bands at 21 k-points) and 25 s (bands at 36 k-points) on 16 vCPUs.", "Our DFT code, r²SCAN+rVV10+SOC single point with band energies (13 atoms, 16 k-points, bands at 11 k-points): 48 s on 16 vCPUs (Intel Xeon).", "Together these used 53 vCPU-minutes."]}}